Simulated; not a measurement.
{"formula": "BaSe2O5", "space_group": "P2_1/c", "property": "pair of antisites", "of": {"defect": "O and Se on each other's sites", "charge": 0}, "method": {"name": "r²SCAN supercell, relaxed in a fixed cell", "program": "dft", "known_error": "It wasn't checked against measurement; in our tests larger cells changed it by up to 0.52 eV, and may change it by more where the two atoms aren't neighbours or leave their sites."}, "notes": ["Two nearby atoms of unlike elements, from among O and Se, were exchanged in a supercell of 96 atoms that repeats every 11.0 Å, and all atoms were relaxed in the fixed cell.", "Only the neutral defect was calculated, though in a crystal with a gap a charged one may cost less.", "An element's sites are numbered in the order in which the structure lists them.", "The remaining notes are on the crystal's structure and ground state.", "The gap in r²SCAN is typically 20 to 30% too narrow, by our tests."], "values": {"energy_to_exchange_two_nearby_atoms_eV": 4.66}, "structure": {"cell": {"a": 4.577, "b": 11.756, "c": 9.786, "beta": 92.48}, "sites": [["Ba", "4e", 0.2434, 0.1692, 0.4619], ["Se", "4e", 0.1852, 0.6053, 0.7436], ["Se", "4e", 0.2688, 0.5808, 0.355], ["O", "4e", 0.1169, 0.0358, 0.1578], ["O", "4e", 0.1554, 0.1566, 0.7584], ["O", "4e", 0.2335, 0.6913, 0.4598], ["O", "4e", 0.2404, 0.5585, 0.9043], ["O", "4e", 0.2887, 0.6388, 0.2001]], "relaxed_in": "r²SCAN", "starting_structure": "a calculated one from the Materials Project"}, "ground_state": {"method": "r²SCAN", "program": "dft", "energy_above_hull_meV_per_atom": 0, "magnetic_order": "none"}, "notes_on_the_results": {"notes": ["The cheapest pair that stays exchanged is O2–Se1 (1.67 Å), whose exchange takes 4.66 eV.", "The mean distance to the atoms that were nearest to each site goes from 1.67 to 1.78 Å with Se on O2's site (1 O) and from 1.67 to 1.59 Å with O on Se1's site (1 Se and 1 O, which end at 1.41 to 1.78 Å). The distances that shorten by 0.4 Å or more, to under 3.6 Å, are 1 Ba–O from 4.02 to 2.82 Å, 1 Se–Se from 2.98 to 2.57 Å, 1 Ba–O from 3.88 to 3.46 Å, 1 O–Se from 4.28 to 3.55 Å, 2 O–O from 3.73 to 2.97 Å, 1 O–O from 3.72 to 3.07 Å and 1 more, which may include new bonds. In all, 2 O and 1 Se move by 0.6 to 1.2 Å.", "The crystal's gap in r²SCAN is 3.94 eV, and the swap leaves 2.0 electrons in it, about 0.4 eV above the valence band, and 2.0 empty states in it, about 2.1 eV above the valence band, and 2.0 empty states in it, about 3.5 eV above the valence band.", "A learned potential (PET-OMat) gave DFT its first guesses, and looked for other minima only for other pairs. Also relaxed: O5–Se1 (3.08 Å), 1.54 eV higher; O4–Se1 (4.47 Å), 2.65 eV higher; O4–Se1 (4.66 Å), 2.72 eV higher; O4–Se1 (5.04 Å), 2.77 eV higher; O4–Se1 (4.70 Å), 2.80 eV higher; O3–Se2 (4.70 Å), 2.91 eV higher; O5–Se2 (4.72 Å), 3.25 eV higher. O3–Se2 (1.67 Å), O5–Se2 (1.67 Å) and O4–Se1 (1.68 Å) don't count, since on relaxing one of the two atoms goes back to its own site. But the exchange of O3–Se2 (1.67 Å) then leaves another defect, with an atom of O 1.3 Å from the nearest O site. That takes only about 3.7 eV, on the relaxation's k-points and with no further check, so the crystal may disorder more easily than its swap suggests. Further pairs were relaxed only with that potential, which puts O1–Se1 (1.88 Å), O1–Se2 (1.84 Å), O3–Se1 (3.19 Å) and 10 more higher, though it can misrank them. The relaxation kept any symmetry that the pair has, which may be all that stops its atoms from going back."]}, "run_times": {"this_property": ["The learned potential PET-OMat, relaxations of a supercell with an antisite pair, 2 runs (96 atoms): 3.2 min (13 defect positions) and 4.0 min (11 defect positions) on 16 vCPUs.", "r²SCAN relaxation in a fixed cell, 18 runs (96 atoms, 4 k-points): from 37 s (12 steps) to 11 min (spin-polarised, 24 steps) on 16 vCPUs, summing to 51 min.", "r²SCAN single point, 27 runs: from 14 s (32 atoms, 36 k-points) to 3.7 min (96 atoms, 4 k-points, spin-polarised) on 16 vCPUs, summing to 38 min.", "r²SCAN single point (32 atoms, 12 k-points): 26 s on 4 vCPUs (Intel Xeon).", "Together these used 26 vCPU-hours.", "Its runs, timed or not, include those on the perfect crystal."]}}